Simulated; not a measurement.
{"formula": "Hf2Co3Ir", "space_group": "R-3m", "property": "Bader charges", "method": {"name": "r²SCAN, with Bader's analysis of the density", "program": "our DFT code", "known_error": "In our tests on over 100 crystals, our DFT code's and VASP's mean charges of an element differed by 0.01 e in the median, and by about 0.3 e at most, in perchlorates, where our DFT code's match a calculation with all the electrons."}, "notes": ["A Bader charge is not an oxidation state: in a salt it's usually smaller, and in an alloy it also counts how the atoms share the space.", "Our own script averages the atoms' charges, and gives any maximum of the density on a bond between two like atoms of a non-metal or metalloid to those atoms.", "Electrons between the atoms, as in an electride, count as an atom's unless the density has a maximum there.", "The values leave out spin–orbit coupling.", "The remaining notes are on the crystal's structure and ground state.", "r²SCAN puts the magnetic metals Cr, Fe and Co too low in energy beside many of their compounds, so one that has been made can seem unstable, most of all where that element is among its competing phases.", "r²SCAN can give a metal moments that are too large, or that the real one lacks, and can choose the wrong order."], "values": {"mean_charges_e": {"Hf": 1.55, "Co": -0.41, "Ir": -1.87}, "mean_basin_volumes_Å3": {"Hf": 13.5, "Co": 13.0, "Ir": 21.6}}, "structure": {"cell": {"a": 4.791, "c": 13.214}, "sites": [["Hf", "6c", 0, 0, 0.386], ["Co", "9d", 0.5, 0, 0.5], ["Ir", "3a", 0, 0, 0]], "relaxed_in": "r²SCAN", "starting_structure": "a calculated one from the Alexandria database"}, "ground_state": {"method": "r²SCAN", "program": "our DFT code", "energy_above_hull_meV_per_atom": 36, "magnetic_order": "ferromagnetic"}, "run_times": {"this_property": ["Our DFT code, r²SCAN single point with Bader charges (6 atoms, 1,296 k-points, spin-polarised): 1.9 min on 4 vCPUs (AMD EPYC)."]}}